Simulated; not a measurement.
{"formula": "TmNi2B2C", "space_group": "I4/mmm", "property": "sound speeds, the Debye temperature, and rough estimates of the thermal conductivity", "method": {"name": "Christoffel's equation for sound, starting from the crystal as relaxed in PBE", "program": "dft", "run_in": "PBE", "by_quantity": ["Debye temperature, longitudinal speed of sound, transverse speed of sound: PBE, from the elastic constants"], "in_general": "The elastic constants, from strained cells in the ground state's own method, give the speeds and the Debye temperature. Cahill's model gives the conductivity of a glass, and Slack's formula a rough one for the crystal, with no scattering calculated and the anharmonicity guessed from Poisson's ratio. In our test on 51 measured crystals, with r²SCAN's elastic constants, Slack's was typically off by a factor of 2.6, either way. The ground state's own program gives the stresses. Our own scripts fit the elastic constants to them, and apply the published formulas.", "caveats": ["Our PAW files hold the 4f electrons of Tm in the core, as those of a trivalent ion, so its 4f moments and levels are left out unless a method treats that shell by name."]}, "structure": {"cell": {"a": 3.493, "c": 10.51}, "sites": [["Tm", "2a", 0, 0, 0], ["Ni", "4d", 0, 0.5, 0.25], ["B", "4e", 0, 0, 0.3581], ["C", "2b", 0, 0, 0.5]], "relaxed_in": "PBE", "starting_structure": "a calculated one from the Materials Project"}, "values": {"longitudinal_sound_speed_of_a_polycrystal_in_km/s": 5.92, "shear_sound_speed_of_a_polycrystal_in_km/s": 3.02, "Debye_mean_of_the_sound_speeds_in_km/s": 3.34, "highest_sound_speed_in_any_direction_in_km/s": 6.55, "lowest_sound_speed_in_any_direction_in_km/s": 2.64, "acoustic_impedance_of_a_polycrystal_in_MRayl": 49.0, "Debye_temperature_from_the_elastic_constants_in_K": 451, "least_lattice_thermal_conductivity_at_300_K_by_Cahill's_model_in_W/(m_K)": 1.16, "lattice_thermal_conductivity_at_300_K_by_Slack's_formula_in_W/(m_K)": null}, "notes_on_the_results": {"notes": ["Sound, from the elastic constants by the DFT code's PBE: in a polycrystal 5.92 km/s lengthwise and 3.02 in shear, from a bulk modulus of 190 GPa, a shear modulus of 75.4 GPa and a density of 8.28 g/cm³. Its acoustic impedance is 49.0 MRayl.", "The three waves' speeds in km/s are 5.84, 4.08 and 2.64 along a; 5.93, 2.64 and 2.64 along c. Over all directions they range from 2.64 to 6.55.", "Debye temperature: 451 K, from a mean speed of 3.34 km/s, which is over the single crystal's directions and weights the slowest waves most.", "Cahill's model gives 1.16 W/(m K) at 300 K for the conductivity that its lattice would have as a glass, which is roughly the least that it could have.", "In PBE it is a metal, whose electrons carry and scatter heat, so Slack's estimate is left out."]}, "run_times": {"this_calculation": ["PBE relaxation in a fixed cell for the elastic constants, 4 runs (6 atoms, 19×19×19 k-mesh, 4 steps): 35 s to 1.9 min each on 16 vCPUs, summing to 4.5 min."]}}